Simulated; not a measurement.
{"formula": "K3Li2IO6", "space_group": "C2/m", "property": "spin–orbit splittings at the band edges", "method": {"name": "r²SCAN with spin–orbit coupling", "program": "dft", "known_error": "In our tests on 11 semiconductors with no atom heavier than tellurium, r²SCAN's split-off energies were typically 5% under the measured ones (in Carrier and Wei, arXiv:cond-mat/0403409), while its gaps are usually too narrow, and its spin splittings have had only one test against measurement (Sakano et al., arXiv:1205.3005)."}, "notes": ["The bands, and so the gap, were made self-consistent with spin–orbit coupling, with no atom moved.", "The crystal has an inversion, which with time reversal keeps every level twofold, so no band's spins are split.", "Coordinates of k are in the reciprocal axes of the conventional cell.", "The remaining notes are on the crystal's structure and ground state.", "The gap in r²SCAN is typically 20 to 30% too narrow, by our tests."], "structure": {"cell": {"a": 6.253, "b": 11.517, "c": 5.273, "beta": 103.14}, "sites": [["K", "2a", 0, 0, 0], ["K", "4h", 0, 0.1787, 0.5], ["Li", "4g", 0, 0.3984, 0], ["I", "2d", 0, 0.5, 0.5], ["O", "4i", 0.3018, 0, 0.725], ["O", "8j", 0.1597, 0.3829, 0.7171]], "relaxed_in": "r²SCAN", "starting_structure": "a calculated one, made by putting other elements into a structure from the Materials Project or the Crystallography Open Database and relaxing it with the learned potential PET-OMat"}, "values": {"r²SCAN_gap_without_the_coupling_eV": 2.77, "r²SCAN_gap_with_the_coupling_eV": 2.77, "valence_top_at": "zone-boundary point k = (0, 1, 0.5)", "conduction_bottom_at": "Γ", "valence_spin_splitting_meV": 0, "valence_spin_splitting_coefficient_α_eV_Å": 0, "conduction_spin_splitting_meV": 0, "conduction_spin_splitting_coefficient_α_eV_Å": 0}, "ground_state": {"method": "r²SCAN", "program": "dft", "energy_above_hull_meV_per_atom": 22, "magnetic_order": "none"}, "notes_on_the_results": {"notes": ["Without the coupling, neither edge is a threefold level that lies clear of the other bands, so no split-off energy is given."]}, "run_times": {"this_property": ["r²SCAN+SOC single point with band energies (12 atoms, 48 k-points, with a search for the band edges over many further k-points): 13 s on 16 vCPUs (Intel Xeon)."]}}